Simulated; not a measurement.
{"material": "amorphous Al₇₉Zr₂₁ oxide", "family": "amorphous high-κ oxides", "design": {"base": "Al", "second": "Zr", "second_percent": 21, "third": null, "third_percent": 0, "fourth": null, "fourth_percent": 0, "nitrogen": 0}, "nominal_atomic_percent": {"Al": 30.33, "O": 61.61, "Zr": 8.06}, "method": "One cell of this glass, which learned potentials quenched from the melt and DFT then relaxed. One cell's values scatter about the glass's. Springs kept the hot anions from pairing. So fast a quench leaves more disorder than a real glass has, and the composition may really crystallise or unmix. VASP then calculated the cells in r²SCAN+rVV10 at one k-point, without spin. A cell counts as relaxed if no force is over 0.15 eV/Å. A learned potential proposes how the ions follow a strain or a field, and directions in which it slides are pinned. That can leave one cell's modulus a fifth too high. The moduli are Voigt's averages, an upper bound. Neighbours are counted within 1.32 times the cation's usual distance to its three nearest anions, and their means are over the cations. The mean bond length averages each kind of bond's median. The formation energy is from the elements' crystals and molecules, whose runs had their own cutoff and k-meshes, with no correction. The electrons' responses are plain r²SCAN's. The spectrum is of independent electrons on a finer mesh, with the empty bands raised by HSE06's shift. Tauc's line is fitted where α is 30,000 to 200,000 per cm, and no gap is given where it ends well below the cells' lowest transitions. The index is at 633 nm, from ε∞ in a finite field, with that spectrum's dispersion.", "check_against_measurements": {"summary": "Against measurements on dense films and bulk glasses of oxides and oxynitrides, this method's mean error, and its root-mean-square error in a change, were: density 1% low and 5% (45 cases); Young's modulus 18% low and 21% (29 cases); index 1% high and 3% (34 cases); dielectric constant κ 3% low and 37% (76 cases); Tauc gap 13% low and 23% (31 cases, and 1 with no value). Over amorphous materials of all sorts, they were 1% high and 2% for 50 bond lengths, and 1% high and 13% for 53 coordination numbers. No formation energy or thermal conductivity was compared.", "properties": {"density": {"bar": "met", "least_change_taken_as_resolved": "12%"}, "Young's modulus": {"bar": "missed, with an error in a change of 21% (23% among films), against a bar of 11% and 64% for predicting no change", "least_change_taken_as_resolved": "26%"}, "refractive index": {"bar": "missed, with an error in a change of 4.1% among films, against a bar of 3.5% and 19% for predicting no change", "least_change_taken_as_resolved": "7%"}, "dielectric constant κ": {"bar": "missed, with an error in a change of 37% (45% among films), against a bar of 15% and 90% for predicting no change", "least_change_taken_as_resolved": "57%"}, "Tauc gap": {"bar": "missed, with an error in a change of 23%, against a bar of 9% and 39% for predicting no change", "least_change_taken_as_resolved": "26%"}, "mean bond length": {"bar": "missed, with an error in a change of 2.7% among films, against a bar of 2% and 22% for predicting no change", "least_change_taken_as_resolved": "4%"}, "mean coordination number": {"bar": "missed, with an error in a change of 13% (15% among films), against a bar of 10% and 69% for predicting no change", "least_change_taken_as_resolved": "17%"}}}, "atoms_in_the_cell": {"Al": 30, "O": 61, "Zr": 8}, "density_g_per_cm3": 3.869, "youngs_modulus_gpa": 174.589, "mean_coordination": 5.053, "mean_bond_length_angstrom": 1.905, "formation_energy_ev_per_atom": -3.323, "static_dielectric_constant": 11.605, "refractive_index": 1.823, "tauc_gap_ev": 5.284, "bulk_modulus_gpa": 153.987, "shear_modulus_gpa": 66.584, "electronic_dielectric_constant": 3.255, "hse06_gap_between_levels_at_gamma_ev": 4.907, "failures": [], "structure_from_the_learned_potential": {"cubic_cell_side_angstrom": 10.256, "positions_angstrom": {"Al": [[3.954, 9.261, 8.538], [2.335, 7.264, 3.5], [5.324, 0.32, 5.929], [3.373, 3.985, 0.231], [8.425, 5.653, 8.133], [4.843, 5.797, 2.568], [6.608, 3.539, 9.686], [5.547, 0.205, 2.746], [7.78, 9.99, 4.758], [0.641, 5.246, 2.654], [2.794, 7.063, 0.703], [1.938, 5.825, 8.344], [0.581, 9.397, 3.504], [4.072, 6.182, 5.888], [6.642, 8.843, 0.305], [7.601, 2.506, 2.342], [1.627, 4.581, 5.199], [9.246, 4.323, 0.608], [4.104, 2.559, 2.461], [4.991, 1.857, 8.497], [6.541, 6.927, 5.072], [7.77, 6.653, 2.263], [8.477, 10.062, 1.726], [3.676, 10.041, 0.715], [1.185, 0.18, 8.808], [9.422, 8.444, 7.911], [2.966, 0.338, 3.828], [4.284, 3.087, 5.612], [1.954, 8.538, 6.328], [6.632, 8.316, 7.242]], "O": [[2.062, 10.075, 5.415], [0.419, 7.77, 6.793], [5.358, 9.4, 1.334], [1.026, 3.013, 5.736], [7.849, 9.432, 7.871], [4.506, 1.715, 6.795], [3.627, 2.311, 4.176], [7.287, 10.05, 3.082], [3.678, 7.051, 2.267], [6.791, 8.673, 5.41], [0.488, 7.676, 4.156], [1.962, 0.299, 0.228], [9.013, 1.498, 1.923], [10.169, 1.759, 9.621], [10.092, 9.349, 1.897], [1.453, 6.9, 9.638], [5.911, 1.954, 2.379], [10.218, 4.994, 4.314], [4.707, 10.169, 4.347], [7.621, 0.078, 0.151], [5.683, 6.716, 6.702], [9.151, 2.187, 7.051], [0.994, 5.274, 6.904], [2.087, 4.189, 9.11], [1.294, 6.785, 1.795], [3.792, 5.732, 10.253], [5.108, 9.361, 7.205], [6.798, 2.12, 8.627], [2.357, 9.271, 7.898], [7.655, 3.538, 0.838], [10.097, 9.27, 9.464], [8.148, 7.16, 6.902], [6.279, 6.143, 1.653], [4.403, 0.502, 9.413], [8.606, 4.794, 6.558], [10.136, 10.188, 7.381], [7.948, 6.68, 4.04], [9.408, 4.424, 9.123], [2.658, 2.72, 1.22], [2.313, 9.036, 3.107], [2.913, 7.411, 5.321], [9.523, 10.068, 4.682], [0.327, 3.779, 1.61], [9.033, 7.032, 9.117], [3.487, 6.425, 7.709], [4.399, 4.213, 1.935], [4.804, 3.373, 9.492], [9.212, 5.853, 1.576], [1.218, 1.021, 3.358], [6.96, 1.024, 5.655], [3.777, 0.746, 2.212], [5.152, 6.14, 4.328], [5.87, 3.764, 5.835], [2.19, 5.358, 3.65], [1.633, 1.623, 7.737], [6.832, 5.077, 8.84], [8.024, 3.208, 3.855], [6.095, 7.942, 9.108], [3.331, 4.535, 5.875], [3.58, 8.425, 10.087], [7.981, 8.158, 1.298]], "Zr": [[9.624, 6.513, 5.448], [5.143, 6.211, 8.872], [10.1, 7.678, 0.489], [0.57, 3.31, 7.901], [0.545, 1.094, 5.825], [0.872, 1.671, 1.414], [7.692, 3.146, 5.739], [8.562, 0.872, 8.673]]}}, "structure_relaxed_by_dft": {"cubic_cell_side_angstrom": 10.259, "positions_angstrom": {"Al": [[3.952, 9.268, 8.54], [2.343, 7.271, 3.505], [5.33, 0.315, 5.928], [3.372, 3.981, 0.225], [8.42, 5.653, 8.134], [4.851, 5.796, 2.575], [6.607, 3.54, 9.684], [5.546, 0.202, 2.75], [7.787, 9.993, 4.762], [0.64, 5.255, 2.657], [2.792, 7.057, 0.704], [1.95, 5.825, 8.345], [0.588, 9.405, 3.51], [4.085, 6.183, 5.895], [6.638, 8.843, 0.313], [7.592, 2.511, 2.337], [1.631, 4.585, 5.2], [9.248, 4.326, 0.61], [4.104, 2.562, 2.463], [4.992, 1.853, 8.5], [6.552, 6.935, 5.084], [7.765, 6.656, 2.256], [8.479, 10.065, 1.728], [3.675, 10.035, 0.723], [1.187, 0.182, 8.812], [9.43, 8.449, 7.918], [2.968, 0.339, 3.826], [4.29, 3.086, 5.621], [1.952, 8.534, 6.328], [6.632, 8.32, 7.253]], "O": [[2.049, 10.06, 5.404], [0.412, 7.775, 6.794], [5.353, 9.395, 1.343], [1.017, 3.022, 5.73], [7.86, 9.429, 7.864], [4.505, 1.705, 6.798], [3.628, 2.31, 4.185], [7.29, 10.054, 3.083], [3.678, 7.042, 2.267], [6.789, 8.684, 5.416], [0.503, 7.678, 4.156], [1.967, 0.297, 0.228], [9.01, 1.503, 1.93], [10.178, 1.753, 9.621], [10.093, 9.351, 1.901], [1.451, 6.899, 9.634], [5.909, 1.947, 2.37], [10.216, 4.991, 4.315], [4.706, 10.165, 4.348], [7.617, 0.077, 0.154], [5.685, 6.726, 6.714], [9.149, 2.176, 7.044], [1.012, 5.284, 6.897], [2.084, 4.184, 9.106], [1.286, 6.785, 1.79], [3.777, 5.724, 10.25], [5.109, 9.365, 7.209], [6.798, 2.118, 8.626], [2.356, 9.272, 7.896], [7.655, 3.54, 0.833], [10.101, 9.272, 9.475], [8.137, 7.146, 6.883], [6.269, 6.158, 1.636], [4.405, 0.499, 9.421], [8.634, 4.784, 6.57], [10.145, 10.188, 7.396], [7.952, 6.697, 4.033], [9.409, 4.426, 9.127], [2.655, 2.728, 1.228], [2.318, 9.041, 3.092], [2.919, 7.412, 5.327], [9.528, 10.068, 4.686], [0.329, 3.786, 1.608], [9.031, 7.035, 9.107], [3.495, 6.424, 7.709], [4.413, 4.213, 1.945], [4.804, 3.362, 9.498], [9.209, 5.853, 1.579], [1.222, 1.019, 3.359], [6.963, 1.03, 5.651], [3.779, 0.751, 2.214], [5.165, 6.142, 4.335], [5.876, 3.762, 5.875], [2.188, 5.369, 3.657], [1.628, 1.626, 7.729], [6.824, 5.08, 8.836], [8.005, 3.236, 3.844], [6.105, 7.955, 9.112], [3.338, 4.538, 5.873], [3.583, 8.417, 10.085], [7.987, 8.16, 1.295]], "Zr": [[9.626, 6.515, 5.445], [5.144, 6.223, 8.892], [10.102, 7.68, 0.488], [0.56, 3.323, 7.892], [0.549, 1.101, 5.835], [0.871, 1.673, 1.414], [7.7, 3.147, 5.738], [8.564, 0.869, 8.681]]}}, "run_times": ["melt and quench on the learned potential PET-MAD-S 1.6, 6 runs (99 atoms): 5,628 to 5,799 s each on 4 vCPUs (Intel Xeon).", "r²SCAN+rVV10 relaxation in VASP, 6 runs (99 atoms): 194 to 523 s each on 16 vCPUs (AMD EPYC, Intel Xeon).", "r²SCAN response to a field in VASP, 4 runs (99 atoms): 640 to 1,394 s each on 16 vCPUs (AMD EPYC, Intel Xeon).", "r²SCAN+rVV10 force constants in VASP, 4 runs (99 atoms): 351 to 1,020 s each on 16 vCPUs (AMD EPYC, Intel Xeon).", "r²SCAN+rVV10 elastic constants in VASP, 6 runs (99 atoms): 531 to 881 s each on 16 vCPUs (AMD EPYC, Intel Xeon).", "HSE06 levels in VASP, 4 runs (99 atoms): 142 to 702 s each on 16 vCPUs (AMD EPYC).", "r²SCAN optical spectrum in VASP, 4 runs (99 atoms): 348 to 599 s each on 16 vCPUs (AMD EPYC, Intel Xeon)."]}